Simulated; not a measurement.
{"formula": "SrNiAuGa2", "space_group": "P4/nmm", "property": "orbital make-up of the electronic states", "method": {"name": "r²SCAN, with Löwdin's projections of the states", "program": "our DFT code", "known_error": "In our tests on 61 crystals, our DFT code and VASP agreed within 0.05 eV on a centre and 1 point on a share nine times in ten, but another choice of orbitals often changes a share by 10 to 60% of itself, and typically moves a centre by 0.1 eV, or by 0.3 for an early metal's d and 0.7 for a metal's p."}, "notes": ["Our DFT code projects the states on free atoms' orbitals, made orthogonal by Löwdin's method, and our own script averages over energy, so counts and shares are approximate.", "A shell's centre is the mean energy of the middle 80% of its filled states, over all its element's atoms, and its marks are the means around their 10% and 90% points. Its count includes its share of the bonds, so a formally empty shell has one too.", "Energies are from the Fermi level, and states are counted down to −12 eV, or −17 for Ga 4s and Ga 4p. A shell may have gaps between its marks, so its centre is a mean and needn't be a level. Weight in a distant band can pull a mark far out, and the centre too.", "Densities of states are of both spins, and are converged to about 5%, except beside narrow peaks and in dips. Those at the Fermi level are averaged over about 0.1 eV, so beside a steep edge they take in its tail.", "The rest of the states lies in shells that aren't named, such as most elements' outer s, or in no orbital, as between the atoms. Most metals' empty p shells aren't projected on, so their neighbours' counts and shares take in part of that weight.", "The empty d shell of Sr is projected on for the shares, and not for the counts.", "The d shell of Sr is wide enough to take in part of the neighbours' states, so its weight at the Fermi level can be too high.", "These states are calculated without spin–orbit coupling, which would split Au 5d."], "structure": {"origin_choice": 2, "cell": {"a": 4.338, "c": 10.404}, "sites": [["Sr", "2c", 0.25, 0.25, 0.2347], ["Ni", "2a", 0.75, 0.25, 0], ["Au", "2c", 0.25, 0.25, 0.6447], ["Ga", "2b", 0.75, 0.25, 0.5], ["Ga", "2c", 0.25, 0.25, 0.9031]], "relaxed_in": "r²SCAN", "starting_structure": "a calculated one from the Open Quantum Materials Database"}, "values": {"filled_shells": {"Ni 3d": {"electrons_per_atom": 8.9, "centre_eV": -1.73, "lower_mark_eV": -2.7, "upper_mark_eV": -0.9}, "Au 5d": {"electrons_per_atom": 9.6, "centre_eV": -5.11, "lower_mark_eV": -6.1, "upper_mark_eV": -4.0}, "Ga 4s": {"electrons_per_atom": 1.4, "centre_eV": -6.39, "lower_mark_eV": -8.9, "upper_mark_eV": -1.9}, "Ga 4p": {"electrons_per_atom": 2.5, "centre_eV": -2.85, "lower_mark_eV": -6.6, "upper_mark_eV": -0.4}}, "states_at_the_fermi_level_per_eV_per_atom": 0.46, "mean_states_per_eV_per_atom_in_ranges_from_the_fermi_level": {"−1.5 to 0 eV": 0.76, "−0.3 to 0 eV": 0.55, "0 to 0.3 eV": 0.42, "0 to 1.5 eV": 0.41}, "shares_at_the_fermi_level_percent": {"Ga 4p": 42, "Ni 3d": 26, "Sr 4d": 15, "Au 5d": 5, "Ga 4s": 5, "the rest": 9}, "states_at_the_fermi_level_per_eV_per_atom_of_its_element": {"Sr 4d": 0.35, "Ni 3d": 0.59, "Au 5d": 0.11, "Ga 4s": 0.052, "Ga 4p": 0.48}}, "ground_state": {"method": "r²SCAN", "program": "our DFT code", "energy_above_hull_meV_per_atom": 68, "magnetic_order": "none"}, "notes_on_the_results": {"notes": ["Within 1.5 eV of the Fermi level the density of states, per eV and atom and averaged over about 0.1 eV, is highest (1.84) at −1.45 eV. It stays above half of that from −2.43 to −1.18 eV, which reaches beyond those 1.5 eV. Within 1.5 eV of the Fermi level it is lowest (0.34) at +1.40 eV."]}, "run_times": {"this_property": ["Our DFT code, r²SCAN single point with density of states, 2 runs (10 atoms, 256 k-points, 1,575-point k-mesh for the density of states): 16 to 21 s each on 16 vCPUs (AMD EPYC).", "Of these, the runs added for the analysis of the shells (methods run: r²SCAN) used 4.3 vCPU-minutes.", "Of these, the runs added for the analysis of the Fermi level (methods run: r²SCAN) used 5.6 vCPU-minutes.", "A calculation may also rest on runs that weren't added for it."]}}